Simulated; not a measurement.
{"formula": "CsRb2MoCl6", "space_group": "Pmmn", "property": "magnetic ground state among collinear orders", "method": {"name": "r²SCAN+U+rVV10 (U = 2.7 eV on Mo)", "program": "dft", "known_error": "On oxides and halides with a U in our tests, it told rightly whether a magnet has a net moment or is an antiferromagnet in 158 of 184, missed measured ordered moments by 0.3 μB on average, and gave an order to 10 of 11 that really have none. Its competing phases and elements may have used any of our builds. Put on one zero, their energies agreed within 0.13 meV per atom in nine of ten, but about one magnetic run in fifty ended in another state."}, "notes": ["The moments are spins alone, and a site's is that within a sphere whose radius is about 0.4 of its atom's shortest bond. That holds only a third to three quarters of a 4d or 5d ion's spin."], "caution": "Some of these results are doubtful; see the notes after them.", "structure": {"origin_choice": 2, "cell": {"a": 7.146, "b": 10.921, "c": 9.207}, "sites": [["Cs", "2a", 0.25, 0.25, 0.1653], ["Rb", "4e", 0.25, 0.0443, 0.6612], ["Mo", "2b", 0.25, 0.75, 0.326], ["Cl", "4e", 0.25, 0.5239, 0.3217], ["Cl", "4f", 0.5017, 0.25, 0.8595], ["Cl", "4f", 0.5124, 0.25, 0.4772]], "relaxed_in": "r²SCAN+U+rVV10 (U = 2.7 eV on Mo)", "starting_structure": "a calculated one from the Alexandria database"}, "values": {"magnetic_order": "antiferromagnetic", "kind_of_order_is_decided_in_this_method": true, "net_moment_μB_per_formula_unit": 0.0, "site_moments_μB": {"Mo": [2.14, -2.14]}, "list_of_orders": [{"order": "spins opposed in all of the Mo–Mo pairs at 7.15 Å, half at 7.27 Å and half at 8.87 Å", "energy_meV_per_magnetic_atom": -1.2}, {"order": "spins opposed in none of the Mo–Mo pairs at 7.15 Å, all at 7.27 Å and none at 8.87 Å", "energy_meV_per_magnetic_atom": -1.1}, {"order": "the ground state's order (spins opposed in none of the Mo–Mo pairs at 7.15 Å, all at 7.27 Å and all at 8.87 Å)", "energy_meV_per_magnetic_atom": -1.0}, {"order": "spins opposed in none of the Mo–Mo pairs at 7.15 Å, half at 7.27 Å and half at 8.87 Å", "energy_meV_per_magnetic_atom": -0.6}, {"order": "parallel spins", "energy_meV_per_magnetic_atom": 0}]}, "ground_state": {"method": "r²SCAN+U+rVV10", "program": "dft", "energy_above_hull_meV_per_atom": 41}, "notes_on_the_results": {"notes": ["By their coarse meshes of k-points, the list's energies can be several meV off.", "Spins are parallel out to 7.15 Å, and opposed in all of the Mo–Mo pairs at 7.27 Å and in all at 8.87 Å. The spins form alternating (010) layers, 5.5 Å apart. With its spins parallel, the net moment is 3.00 μB per formula unit, which counts the spin outside the spheres too. The spins lie 7.1 Å or more apart and hardly couple, so they would be paramagnetic at all but the lowest temperatures.", "This is the lowest state found from seven collinear starts. The list's distances and energies, per Mo, are from rougher runs with fewer k-points, on the structure relaxed from parallel spins. With the full k-points, and relaxed only where that promised a gain, this state lies 1.1 meV per Mo below parallel spins. Relaxing this order promised next to no gain, so its structure is the one to which the parallel start relaxed. The order that is lowest in the list has no final run to set against this one, so the pattern of the opposed spins is in doubt. The list leaves out further states, from 0.0 up.", "The gap in r²SCAN+U+rVV10 may be too narrow, but a U on Mo or W can also open a gap in a crystal that is really a metal."]}}